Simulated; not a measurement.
{"title": "Later ligand exchange, on hydroxylated monoclinic HfO₂(001), with 7.6 bridging OH per nm²: first ZrCl₄ binds at O–H and loses Cl as HCl; and in this step the grafted group loses Cl as HCl to another O–H", "sort": "later ligand exchange", "process": "Steps of this sort occur in a precursor's half-cycle of atomic layer deposition. These molecules and this surface are one of many combinations that were calculated for comparison, and need not be a working process.", "equation": "O–H* + O–ZrCl₃* → (O)₂ZrCl₂* + HCl", "notation": "A star marks what is bound to the surface. The atoms before a grafted atom count the surface's hydrogens that its ligands have taken, and it may be bonded to more.", "surface": "hydroxylated monoclinic HfO₂(001), with 7.6 bridging OH per nm², carrying the product of O–H* + ZrCl₄ → O–ZrCl₃* + HCl. Its Zr atom is bonded to two O and one OH of the face's own", "molecules": ["ZrCl₄, zirconium tetrachloride", "HCl, hydrogen chloride"], "series": [{"series": "on several surfaces: first ZrCl₄ binds at X–H and loses Cl as HCl; and in this step the grafted group loses Cl as HCl to another X–H", "what_changes": "the surface", "here": "hydroxylated monoclinic HfO₂(001), with 7.6 bridging OH per nm²"}, {"series": "on hydroxylated monoclinic HfO₂(001), with 7.6 bridging OH per nm²: first MCl₄ binds at O–H and loses Cl as HCl; and in this step the grafted group loses Cl as HCl to another O–H", "what_changes": "the central atom M", "here": "Zr"}, {"series": "on hydroxylated monoclinic HfO₂(001), with 7.6 bridging OH per nm²: first ZrL₄ binds at O–H and loses L as HL; and in this step the grafted group loses L as HL to another O–H", "what_changes": "the ligand L", "here": "Cl"}, {"series": "on hydroxylated monoclinic HfO₂(001), with 7.6 bridging OH per nm²: ZrCl₄ loses one Cl after another, the first as it arrives from the gas", "what_changes": "the number of ligands already lost", "here": 1}], "method": {"slab": "The slab was cut from the bulk crystal, with 4 trilayers, of which the lowest is held. Water was split on it, at places that were sought with the learned potential PET-MAD and ranked in r²SCAN+rVV10. Its back has the same ending, which is held too. The cell has r²SCAN+rVV10's own lattice constants. For this record DFT relaxed all but the 36 held atoms of the slab's 123 (Hf₃₂ZrH₁₅O₇₂Cl₃), in a periodic cell of 10.18 by 10.37 Å at 90° (1.06 nm²) that is 27.5 Å high. Any DFT that went into making the slab beforehand, as for its lattice constants, was done in our DFT code, another plane-wave PAW code.", "dft": "Plane-wave PAW DFT in VASP 6.6.1, with a cutoff of 500 eV, the Γ point alone, Gaussian smearing of 0.01 eV and a dipole correction. Each gas is one molecule in a box, at the same cutoff. The PAW datasets are VASP's Cl_h, H_GW, Hf_sv_GW, O_GW_new and Zr_sv_GW, whose projectors are applied in real space on slabs. Structures were converged on r²SCAN+rVV10's own forces, to 0.03 eV/Å unless a doubt says otherwise, by our optimiser, in which a learned potential only chooses the next point. Each energy is then a single point from a fresh start, with its total moment held at a whole number. Where a closed shell on a slab had orbitals that polarise easily, or a narrow gap, a start with opposed moments was tried too, and a triplet if that won, if the gap was narrow or, in r²SCAN+rVV10, if one atom had filled and empty levels close together. A molecule with a small gap was tried at other total moments. Other methods began from r²SCAN+rVV10's moments, and on a slab kept an open shell's total. The lowest state is given, and that search can miss a lower one. The values in HSE06-D3(BJ), rev-vdW-DF2 and RPBE are such single points on r²SCAN+rVV10's structures, and not those methods' own minima or saddles. RPBE has no dispersion term, so can put a state that dispersion binds, as it does a large adsorbed molecule, far too high. Short launches in RPBE start each run, seed its spins, and print the charges of r²SCAN+rVV10's orbitals, which they then hold still. Their energies and forces, of which VASP can warn, aren't used.", "search": "Paths were searched with the potential PET-MAD (PET-MAD-S 1.6, learned from r²SCAN without spin), with D3(BJ) added. From 36 choices of reacting atoms it relaxed 202 poses with the bonds half made, tried to climb from 32 of them to saddles, and drove the bonds from 20 other starts, and found 18 paths, repeats included. The choices were of these sorts: at an OH bonded to two Hf and one Zr, with that group's own hydrogen; at an OH bonded to two Hf, with that group's own hydrogen; at an OH bonded to two Hf, with the proton of a neighbour, an OH bonded to two Hf; at an OH bonded to two Hf and one Zr, with the proton of a neighbour, an OH bonded to two Hf; at an O atom bonded to three Hf, with the proton of a neighbour, an OH bonded to two Hf; with the proton of an OH bonded to two Hf, the Zr keeping the bonds that it has. A second learned potential made 170 further searches for saddles. 4 of the lowest paths were then tried in DFT. The record gives one that runs downhill from the gas if there is one, and otherwise the lowest, preferring those without side reactions. Each saddle has a negative curvature in DFT, and was followed down on both sides. A lower path, or another reaction altogether, may exist.", "zero_point_terms": "They are harmonic, from the vibrations of 12 atoms at and around the reacting bonds, with all the others held. Each is for r²SCAN+rVV10's own states, and needn't suit a method whose value is between others. DFT's are from central differences of 0.03 Å, which soften the turning of an X–H, so that a free H₂'s or HF's reads up to about 200i cm⁻¹. "}, "known_errors": ["This sort of step missed our check against measurements. Against 4 measured apparent activation energies, of silanes with silica's OH and of water with Al–CH₃, with zero-point terms added, r²SCAN+rVV10 was off by 0.27 eV on average (31% of their mean size), and too low in 2. On the same structures the error was 0.26 eV (30%) in HSE06-D3(BJ), 0.28 eV (33%) in rev-vdW-DF2, 0.48 eV (56%) in RPBE. Of 5 differences over 0.3 eV between those cases, r²SCAN+rVV10 had the right sign in 3, and was off by 0.45 eV (55%) on average. One reference was measured in supercritical CO₂, and one is our slope through two measured rates. No barrier of a metal precursor, or on a nitride, was checked. As a rough test of energies, one molecule's ligand exchanges in r²SCAN+rVV10 released this share of a whole cycle's measured heat, which includes the film's condensation: 72% for Al₂O₃. These checks, and any counts of repeated searches, are from calculations in our DFT code, another code. On our DFT code's structures for 81 cases, VASP's barriers and energies differed from that code's by a mean 0.016 eV in r²SCAN+rVV10 (1.4% of their mean size), by 0.009 eV or less in HSE06-D3(BJ) and RPBE (under 1%), and by 0.031 eV in rev-vdW-DF2 (3%). In the 38 quickest of 64 cases that were repeated whole, r²SCAN+rVV10's values differed by a median 0.013 eV (1%). But three of those searches ended with another path or site, and had values up to fourfold, or 1.5 eV, apart.", "In 97 random steps of this kind, searched with one potential, a second search with twice the tries found a path more than 0.1 eV lower, or one with no barrier, in 16, where barriers averaged 0.9 eV. Three slower ones hadn't ended, and neither search can find a mechanism that wasn't among its routes.", "In our DFT code, a finer k-mesh moved barriers and reaction energies by under 0.01 eV on average (under 1%), and by 0.17 eV at most.", "Energies are electronic ones, extrapolated to no smearing, with no zero-point, thermal or entropy terms and no spin–orbit coupling. They hold for this slab and coverage, and the slab's size wasn't varied for this case."], "doubts": ["Some of these results are doubtful; see the notes after them."], "reacting_bonds": {"site_and_mechanism": "at an OH bonded to two Hf, with that group's own hydrogen", "bonds_to_form": ["H119–Cl122", "Zr120–O114"], "bonds_to_break": ["O114–H119"], "bonds_free_to_break_or_stay": ["Zr120–Cl122"]}, "outcome": "One saddle was found on the path. After that the atoms had to be dragged into the product's bonding, and fell out of it when they were let go, so the path's end is no minimum. The path's end lies 0.48 eV above the saddle, so the whole step needs more than its barrier. The path's largest rise is from the surface before the step to the products apart.", "values": [{"quantity": "barrier, for a part of the step", "definition": "The energy of the saddle less that of the surface before the step.", "eV": {"r²SCAN+rVV10": 1.08, "HSE06-D3(BJ)": 1.07, "rev-vdW-DF2": 1.02, "RPBE": 0.97}, "agreement": "The slab's 3 methods with dispersion span 0.06 eV, or 6% of r²SCAN+rVV10's value.", "zero_point_term_to_add_eV": {"r²SCAN+rVV10": -0.01}}, {"quantity": "largest rise", "definition": "Each method's own largest rise from one state to a later one, between the reactants and the products, among the states that it calculated. In r²SCAN+rVV10 it's from the surface before the step to the products apart.", "eV": {"r²SCAN+rVV10": 1.95, "HSE06-D3(BJ)": 1.88, "rev-vdW-DF2": 1.68, "RPBE": 0.97}, "agreement": "The slab's 3 methods with dispersion span 0.27 eV, or 14% of r²SCAN+rVV10's value.", "zero_point_term_to_add_eV": {"r²SCAN+rVV10": -0.14}}, {"quantity": "reaction energy", "definition": "The energy of the products apart less that of the surface before the step. It's negative where the step releases energy. The surface after was relaxed from this path's end, and may not be in its lowest form.", "eV": {"r²SCAN+rVV10": 1.95, "HSE06-D3(BJ)": 1.88, "rev-vdW-DF2": 1.68, "RPBE": 0.74}, "agreement": "The slab's 3 methods with dispersion agree on the sign, and span 0.27 eV, or 14% of r²SCAN+rVV10's value. RPBE, without dispersion, has the same sign as r²SCAN+rVV10.", "zero_point_term_to_add_eV": {"r²SCAN+rVV10": -0.14}}, {"quantity": "reaction energy to the lowest product found", "definition": "The same equation's energy, to the lowest product of a separate search over sites and conformers, which a learned potential proposed and DFT relaxed. No path to that product was calculated. This case's series take this value. Its route or site, before it relaxed: at an OH bonded to two Hf and one Zr, with the proton of a neighbour, an OH bonded to two Hf. In it O104 is bonded to H118, Hf100 and Hf96; O115 is bonded to Zr120, Hf100 and Hf95; H118 is bonded to O104; Zr120 is bonded to O115, O101, O105, Cl122 and Cl123. It's the lower of the two in r²SCAN+rVV10, but in RPBE the product of the plain reaction energy lies lower.", "eV": {"r²SCAN+rVV10": 1.53, "HSE06-D3(BJ)": 1.5, "rev-vdW-DF2": 1.37, "RPBE": 0.84}, "agreement": "The slab's 3 methods with dispersion agree on the sign, and span 0.16 eV, or 10% of r²SCAN+rVV10's value. RPBE, without dispersion, has the same sign as r²SCAN+rVV10."}], "notes": ["Where two minima follow each other on the path, the saddle between them wasn't located. They can differ in conformation or in bonding.", "No rate is given, since the barrier or the vibrations that were calculated don't support one.", "HSE06-D3(BJ)'s exact exchange is on VASP's coarser grid (PRECFOCK = Fast). "], "states": {"about": "All of these are r²SCAN+rVV10's, unless a key names another method. An atom's number is its place in the cell, and a bonded neighbour is any atom within about 1.3 times the sum of the covalent radii, which at a saddle can be a mere contact. Energies count from the surface before the step, with any arriving gas far away. An imaginary wavenumber is from DFT's curvature along a direction that the optimiser's model gave, so its size is roughly a lower limit. Stiff vibrations are the harmonic ones above 1300 cm⁻¹, of the atoms around the reacting bonds alone. A slab's gap and edges are those of the whole thin slab at its k-points, surface states and underside included, so they aren't the material's own. Where a molecule has no bound empty level, its LUMO is a state of its box. The dipole is the whole cell's, and is positive where its positive end is on top. Bader's charges are from VASP's smooth valence density, in basins that critic2 found, and in tests lay up to 0.23 e from those of our DFT code (about 6% of Si's, and 10% of H's). ", "in_order": [{"state": "the surface before the step", "is": "a minimum", "energy_eV": 0.0, "lengths_Å": {"H119–Cl122": 2.68, "Zr120–O114": 3.95, "O114–H119": 0.96, "Zr120–Cl122": 2.43}, "stiff_vibrations_per_cm": [3741, 3745], "bonded_neighbours_Å": {"O114": "H119 0.96, Hf99 2.12, Hf96 2.16", "H119": "O114 0.96", "Zr120": "O101 2.10, O105 2.13, O115 2.17, Cl121 2.40, Cl122 2.43, Cl123 2.44", "Cl122": "Zr120 2.43"}, "bader_charges_e": {"O114": -1.32, "H119": 0.66, "Zr120": 2.55, "Cl122": -0.67}, "gap_eV": {"r²SCAN+rVV10": 4.53, "HSE06-D3(BJ)": 5.6}, "band_edges_from_the_vacuum_eV": {"r²SCAN+rVV10": {"highest_filled": -7.94, "lowest_empty": -3.4}, "HSE06-D3(BJ)": {"highest_filled": -8.65, "lowest_empty": -3.05}}, "dipole_e_Å": -0.6}, {"state": "the path's start", "is": "a minimum", "energy_eV": 0.0, "lengths_Å": {"H119–Cl122": 2.67, "Zr120–O114": 3.94, "O114–H119": 0.96, "Zr120–Cl122": 2.43}}, {"state": "the saddle", "is": "a saddle", "energy_eV": 1.08, "lengths_Å": {"H119–Cl122": 2.41, "Zr120–O114": 2.72, "O114–H119": 0.97, "Zr120–Cl122": 2.44}, "angles_deg": {"O114–H119–Cl122": 121, "Zr120–Cl122–H119": 73, "H119–O114–Zr120": 90, "Cl122–Zr120–O114": 71}, "stiff_vibrations_per_cm": [3732, 3751], "bonded_neighbours_Å": {"O114": "H119 0.97, Hf99 2.02, Zr120 2.72", "H119": "O114 0.97", "Zr120": "O101 2.08, O105 2.22, O115 2.25, O114 2.72, Cl121 2.41, Cl122 2.44, Cl123 2.47", "Cl122": "Zr120 2.44"}, "bader_charges_e": {"O114": -1.32, "H119": 0.66, "Zr120": 2.53, "Cl122": -0.67}, "gap_eV": {"r²SCAN+rVV10": 4.3, "HSE06-D3(BJ)": 5.27}, "dipole_e_Å": -0.75, "other_bonds_since_the_reactants": "Hf96–O114 parted"}, {"state": "intermediate 1", "is": "a minimum", "energy_eV": 0.9, "lengths_Å": {"H119–Cl122": 2.21, "Zr120–O114": 2.18, "O114–H119": 0.98, "Zr120–Cl122": 2.65}, "other_bonds_since_the_reactants": "Hf93–Cl123 and Hf95–Cl122 formed, and Hf96–O114 and Hf99–Cl123 parted"}, {"state": "the path's end", "is": "no minimum, but the point to which the atoms were dragged", "energy_eV": 1.56, "lengths_Å": {"H119–Cl122": 1.53, "Zr120–O114": 2.09, "O114–H119": 1.29, "Zr120–Cl122": 2.92}, "other_bonds_since_the_reactants": "Hf93–Cl123 and Hf95–Cl122 formed, and Hf96–O114 and Hf99–Cl123 parted"}, {"state": "the surface after the step", "is": "a minimum", "lengths_Å": {"Zr120–O114": 1.91}, "stiff_vibrations_per_cm": [3746], "bonded_neighbours_Å": {"O114": "Zr120 1.91, Hf99 2.01", "Zr120": "O114 1.91, O105 2.17, O101 2.21, O115 2.31, Cl121 2.41, Cl123 2.44"}, "bader_charges_e": {"O114": -1.2, "Zr120": 2.54}, "gap_eV": {"r²SCAN+rVV10": 4.23, "HSE06-D3(BJ)": 5.2}, "band_edges_from_the_vacuum_eV": {"r²SCAN+rVV10": {"highest_filled": -7.94, "lowest_empty": -3.72}, "HSE06-D3(BJ)": {"highest_filled": -8.56, "lowest_empty": -3.36}}, "dipole_e_Å": -0.83, "other_bonds_since_the_reactants": "Hf96–O114 and Hf99–Cl123 parted"}, {"state": "the leaving gas", "is": "a molecule of HCl", "lengths_Å": {"H119–Cl122": 1.28}, "stiff_vibrations_per_cm": [2974], "bonded_neighbours_Å": {"H119": "Cl122 1.28", "Cl122": "H119 1.28"}, "bader_charges_e": {"H119": 0.29, "Cl122": -0.29}, "homo_lumo_gap_eV": {"r²SCAN+rVV10": 7.8, "HSE06-D3(BJ)": 8.31}}]}, "structures": {"about": "Positions in Å of the reacting groups and the atoms that hold them, with the vacuum along +z. The slab is periodic in its plane, so two bonded atoms may be printed a cell apart. The minima and saddles are r²SCAN+rVV10's.", "the path's start": "Hf96 1.70 2.75 15.54; Hf99 3.77 5.40 15.87; O101 5.61 4.35 16.32; O105 7.45 6.39 16.76; O114 2.92 3.81 16.98; O115 8.03 3.88 17.08; H119 3.38 3.27 17.64; Zr120 6.50 5.04 18.10; Cl121 8.09 5.65 19.80; Cl122 5.58 3.05 19.14; Cl123 4.59 6.53 18.39", "the saddle": "Hf96 1.61 2.73 15.47; Hf99 3.83 5.43 15.90; O101 5.75 4.42 16.11; O105 7.48 6.37 16.74; O114 3.69 4.40 17.63; O115 8.03 3.88 17.07; H119 3.87 3.46 17.79; Zr120 6.32 4.99 18.03; Cl121 7.94 5.52 19.73; Cl122 5.86 2.78 18.97; Cl123 5.00 7.05 18.32", "the surface after the step": "Hf96 1.61 2.73 15.45; Hf99 3.96 5.53 15.98; O101 5.54 4.19 16.32; O105 7.41 6.37 16.65; O114 4.68 6.10 17.78; O115 8.01 3.95 17.14; Zr120 6.33 5.19 18.12; Cl121 5.89 3.22 19.44; Cl123 7.57 6.58 19.69"}, "notes_on_the_results": {"doubts": ["Another proposed path, which might be lower, came to nothing in DFT. It reacted in another way first.", "The step draws O105 and O114, which are to hold Zr120, from 5.2 to 3.0 Å apart. Its energies include any strain of that, and may be far lower at a closer pair."]}, "run_times": ["search for the lowest product with the learned potential PET-MAD and D3(BJ), 2 runs (123 to 125 atoms): 488 to 591 s each on 16 vCPUs (AMD EPYC).", "first guesses at the step's saddles with the learned potential PET-MAD and D3(BJ), 2 runs (123 to 125 atoms): 405 to 832 s each on 16 vCPUs (AMD EPYC, Intel Xeon).", "relaxations with a learned potential, and not DFT, 2 runs (121 to 123 atoms): 19 to 40 s each on one shared H100.", "checks of the proposed structures with the learned potential PET-MAD and D3(BJ), 3 runs (123 to 125 atoms): 33 to 93 s each on 8 vCPUs (AMD EPYC, Intel Xeon).", "r²SCAN+rVV10 relaxation in VASP, with the learned potential PET-MAD choosing the steps, 7 runs (120 to 123 atoms): 383 to 1,312 s each on 32 vCPUs (AMD EPYC, Intel Xeon).", "r²SCAN+rVV10 single point in VASP, after a rough start in RPBE, 11 runs (120 to 123 atoms): 280 to 559 s each on 32 vCPUs (AMD EPYC, Intel Xeon).", "r²SCAN+rVV10 relaxation of a molecule in VASP, with the learned potential PET-MAD choosing the steps, 2 runs (2 to 5 atoms): 66 to 318 s each on 8 vCPUs (AMD EPYC, Intel Xeon).", "r²SCAN+rVV10 single point of a molecule in VASP, after a rough start in RPBE, 2 runs (2 to 5 atoms): 91 to 165 s each on 8 vCPUs (AMD EPYC).", "relaxations with the learned potential PET-MAD and D3(BJ), 2 runs (121 to 123 atoms): 111 to 213 s each on 16 vCPUs (AMD EPYC).", "search for the step's paths with the learned potential PET-MAD and D3(BJ) (123 atoms): 4,594 s on 16 vCPUs (AMD EPYC).", "searches for saddles and their ends with a learned potential, and not DFT, 3 runs (123 atoms): 31 to 158 s each on one shared H100.", "turning groups about their bonds, with no energies: 3 s on 4 vCPUs (AMD EPYC).", "r²SCAN+rVV10 search for saddles and their ends in VASP, with the learned potential PET-MAD choosing the steps (123 atoms): 43,933 s on 32 vCPUs (AMD EPYC).", "rev-vdW-DF2 single point in VASP, after a rough start in RPBE, 4 runs (121 to 123 atoms): 302 to 762 s each on 16 vCPUs (AMD EPYC).", "RPBE single point in VASP, after a rough start in RPBE, 4 runs (121 to 123 atoms): 198 to 360 s each on 16 vCPUs (AMD EPYC, Intel Xeon).", "HSE06-D3(BJ) single point in VASP, after a rough start in RPBE, 4 runs (121 to 123 atoms): 799 to 2,510 s each on 32 vCPUs (AMD EPYC, Intel Xeon).", "rev-vdW-DF2 single point of a molecule in VASP, after a rough start in RPBE (2 atoms): 38 s on 8 vCPUs (AMD EPYC).", "RPBE single point of a molecule in VASP, after a rough start in RPBE (2 atoms): 24 s on 8 vCPUs (AMD EPYC).", "HSE06-D3(BJ) single point of a molecule in VASP, after a rough start in RPBE (2 atoms): 33 s on 8 vCPUs (AMD EPYC).", "r²SCAN+rVV10 force constants by finite differences in VASP, 3 runs (121 to 123 atoms): 5,291 to 7,445 s each on 32 vCPUs (AMD EPYC).", "r²SCAN+rVV10 force constants by finite differences in VASP (2 atoms): 220 s on 8 vCPUs (AMD EPYC)."]}